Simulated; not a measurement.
{"formula": "Nb2Ir2GeSi", "space_group": "Pm", "property": "electric field gradients and quadrupole couplings", "method": {"name": "r²SCAN", "program": "dft", "known_error": "These runs use's own PAW data, which differ from the ground state's."}, "notes": ["The gradients are for atoms at rest. Vzz is the tensor's principal value of largest size. A coupling is the size of eQVzz/h, for the isotope's tabulated quadrupole moment Q (Stone, IAEA, INDC(NDS)-0833, 2021). A site's number counts its element's sites in the structure's order.", "Spin–orbit coupling is left out, which can move the gradients at and beside Ir. In our tests it moved some heavy elements' by next to nothing, and Bi's in Bi₂Se₃ by over half.", "The remaining notes are on the crystal's structure and ground state.", "In an intermetallic compound, boride, carbide or silicide of a transition metal, the gap in r²SCAN can be too wide as well as too narrow."], "caution": "Some of these results are doubtful; see the notes after them.", "structure": {"cell": {"a": 10.31, "b": 4.208, "c": 10.312, "beta": 109.46}, "sites": [["Nb", "1a", 0, 0, 0], ["Nb", "1a", 0.2485, 0, 0.7506], ["Nb", "1a", 0.4975, 0, 0.497], ["Nb", "1a", 0.7507, 0, 0.2496], ["Nb", "1b", 0.1243, 0.5, 0.3738], ["Nb", "1b", 0.3743, 0.5, 0.1236], ["Nb", "1b", 0.6254, 0.5, 0.8754], ["Nb", "1b", 0.8725, 0.5, 0.6242], ["Ir", "1a", 0.0011, 0, 0.2474], ["Ir", "1a", 0.2468, 0, 0.9997], ["Ir", "1a", 0.4993, 0, 0.7495], ["Ir", "1a", 0.7447, 0, 0.4958], ["Ir", "1b", 0.1228, 0.5, 0.6282], ["Ir", "1b", 0.3731, 0.5, 0.3694], ["Ir", "1b", 0.6287, 0.5, 0.1276], ["Ir", "1b", 0.8771, 0.5, 0.8773], ["Ge", "1a", 0.5, 0, 0.0001], ["Ge", "1a", 0.7491, 0, 0.7492], ["Ge", "1a", 0.9986, 0, 0.4994], ["Ge", "1b", 0.3734, 0.5, 0.6237], ["Si", "1a", 0.2491, 0, 0.2482], ["Si", "1b", 0.1237, 0.5, 0.875], ["Si", "1b", 0.6237, 0.5, 0.3731], ["Si", "1b", 0.8757, 0.5, 0.1248]], "relaxed_in": "r²SCAN", "starting_structure": "a calculated one from the Open Quantum Materials Database"}, "values": {"sites": {"Nb1": {"Vzz_1e21_V_per_m2": 0.9, "asymmetry": 0.74, "isotope": "93Nb", "quadrupole_coupling_size_MHz": 6.94, "highest_NQR_line_MHz": 1.1}, "Nb2": {"Vzz_1e21_V_per_m2": 1.15, "asymmetry": 0.1, "isotope": "93Nb", "quadrupole_coupling_size_MHz": 8.91, "highest_NQR_line_MHz": 1.48}, "Nb3": {"Vzz_1e21_V_per_m2": -0.77, "asymmetry": 0.25, "isotope": "93Nb", "quadrupole_coupling_size_MHz": 5.95, "highest_NQR_line_MHz": 0.987}, "Nb4": {"Vzz_1e21_V_per_m2": 1.69, "asymmetry": 0.15, "isotope": "93Nb", "quadrupole_coupling_size_MHz": 13.1, "highest_NQR_line_MHz": 2.18}, "Nb5": {"Vzz_1e21_V_per_m2": -0.55, "asymmetry": 0.28, "isotope": "93Nb", "quadrupole_coupling_size_MHz": 4.25, "highest_NQR_line_MHz": 0.704}, "Nb6": {"Vzz_1e21_V_per_m2": -1.05, "asymmetry": 0.18, "isotope": "93Nb", "quadrupole_coupling_size_MHz": 8.16, "highest_NQR_line_MHz": 1.36}, "Nb7": {"Vzz_1e21_V_per_m2": 0.69, "asymmetry": 0.79, "isotope": "93Nb", "quadrupole_coupling_size_MHz": 5.32, "highest_NQR_line_MHz": 0.839}, "Nb8": {"Vzz_1e21_V_per_m2": -1.64, "asymmetry": 0.14, "isotope": "93Nb", "quadrupole_coupling_size_MHz": 12.7, "highest_NQR_line_MHz": 2.11}, "Ir1": {"Vzz_1e21_V_per_m2": 4.68, "asymmetry": 0.25, "Vzz_axis": "along c (along its bonds to Ge and Nb)", "isotope": "191Ir", "quadrupole_coupling_size_MHz": 92.3, "highest_NQR_line_MHz": 46.6}, "Ir2": {"Vzz_1e21_V_per_m2": 4.89, "asymmetry": 0.05, "Vzz_axis": "along a (along its bonds to Ge and Nb)", "isotope": "191Ir", "quadrupole_coupling_size_MHz": 96.4, "highest_NQR_line_MHz": 48.2}, "Ir3": {"Vzz_1e21_V_per_m2": -0.66, "asymmetry": 0.21, "Vzz_axis": "at 26° to its shortest bond (to Ge)", "isotope": "191Ir", "quadrupole_coupling_size_MHz": 12.9, "highest_NQR_line_MHz": 6.52}, "Ir4": {"Vzz_1e21_V_per_m2": -5.08, "asymmetry": 0.74, "Vzz_axis": "along b", "isotope": "191Ir", "quadrupole_coupling_size_MHz": 100, "highest_NQR_line_MHz": 54.5}, "Ir5": {"Vzz_1e21_V_per_m2": -4.55, "asymmetry": 0.05, "Vzz_axis": "along c (along its bonds to Nb and Si)", "isotope": "191Ir", "quadrupole_coupling_size_MHz": 89.8, "highest_NQR_line_MHz": 44.9}, "Ir6": {"Vzz_1e21_V_per_m2": 5.23, "asymmetry": 0.19, "Vzz_axis": "along its bonds to Ge and Nb", "isotope": "191Ir", "quadrupole_coupling_size_MHz": 103, "highest_NQR_line_MHz": 51.9}, "Ir7": {"Vzz_1e21_V_per_m2": 4.9, "asymmetry": 0.86, "Vzz_axis": "along b", "isotope": "191Ir", "quadrupole_coupling_size_MHz": 96.7, "highest_NQR_line_MHz": 53.9}, "Ir8": {"Vzz_1e21_V_per_m2": -4.55, "asymmetry": 0.98, "isotope": "191Ir", "quadrupole_coupling_size_MHz": 89.8, "highest_NQR_line_MHz": 51.7}, "Ge1": {"Vzz_1e21_V_per_m2": 0.41, "asymmetry": 0.38, "isotope": "73Ge", "quadrupole_coupling_size_MHz": 1.96, "highest_NQR_line_MHz": 0.323}, "Ge2": {"Vzz_1e21_V_per_m2": 0.57, "asymmetry": 0.89, "isotope": "73Ge", "quadrupole_coupling_size_MHz": 2.68, "highest_NQR_line_MHz": 0.416}, "Ge3": {"Vzz_1e21_V_per_m2": 0.46, "asymmetry": 0.65, "isotope": "73Ge", "quadrupole_coupling_size_MHz": 2.18, "highest_NQR_line_MHz": 0.351}, "Ge4": {"Vzz_1e21_V_per_m2": 0.82, "asymmetry": 0.57, "isotope": "73Ge", "quadrupole_coupling_size_MHz": 3.9, "highest_NQR_line_MHz": 0.632}, "Si1": {"Vzz_1e21_V_per_m2": 0.158, "asymmetry": 0.6}, "Si2": {"Vzz_1e21_V_per_m2": -0.22, "asymmetry": 0.59}, "Si3": {"Vzz_1e21_V_per_m2": -0.2, "asymmetry": 0.67}, "Si4": {"Vzz_1e21_V_per_m2": 0.132, "asymmetry": 0.81}}}, "ground_state": {"method": "r²SCAN", "program": "dft", "energy_above_hull_meV_per_atom": 45, "magnetic_order": "none"}, "notes_on_the_results": {"notes": ["By Löwdin's projections in the DFT code, Ir4's d orbitals hold 7.93 electrons, and dxy + dx²−y² − (dxz + dyz)/2 − dz² is −0.01, with z along the axis of Vzz; Ir6's d orbitals hold 7.92 electrons, and dxy + dx²−y² − (dxz + dyz)/2 − dz² is +0.01, with z along the axis of Vzz; Ir7's d orbitals hold 7.93 electrons, and dxy + dx²−y² − (dxz + dyz)/2 − dz² is +0.01, with z along the axis of Vzz. These counts move charge from anions to cations, so they compare only between sites with like neighbours, and to about 0.03 electron. A positive imbalance makes Vzz more positive, but uneven p orbitals, which aren't counted, often outweigh it.", "The gradient at Ir1, Ir2, Ir3, Ir4, Ir5, Ir6, Ir7 and Ir8 is less sure than the known error says.", "Where the asymmetry is near 1, Vzz's sign and axis say little."]}, "run_times": {"this_property": ["r²SCAN single point with electric field gradients (24 atoms, 100 k-points): 1.7 min on 4 vCPUs (Intel Xeon).", "r²SCAN single point (24 atoms, 100 k-points): 59 s on 16 vCPUs (Intel Xeon).", "Together these used 23 vCPU-minutes."]}}